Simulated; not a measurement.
{"formula": "Cs2OsI2Cl4", "space_group": "I4/mmm", "property": "effective masses", "method": {"name": "r²SCAN+rVV10 without spin–orbit coupling or phonons, as the bare bands' conductivity masses, averaged over each edge's carriers at 300 K", "program": "The DFT code and BoltzTraP2 26.3.1"}, "notes": ["A carrier's mass is the harmonic mean over directions.", "The distance to the next band is the least at one k-point, among the states within 0.1 eV of the edge.", "The masses are averaged over magnetic domains.", "Spin–orbit coupling on its heavy atoms can change the masses markedly.", "The moments are held in their order, which a real crystal may have lost at 300 K. Another order, even of nearly the same energy, can halve or double a heavy mass.", "The remaining notes are on the crystal's structure and ground state.", "Without a U, the gap in r²SCAN+rVV10 of a compound with moments on an open d shell can be several times too narrow.", "The magnetic orders were compared without spin–orbit coupling, which is strong on Os, and can change which is lowest.", "r²SCAN+rVV10 can choose the wrong magnetic order, or give one to a crystal that really has none."], "caution": "Some of these results are doubtful; see the notes after them.", "structure": {"cell": {"a": 7.795, "c": 9.714}, "sites": [["Cs", "4d", 0, 0.5, 0.25], ["Os", "2a", 0, 0, 0], ["I", "4e", 0, 0, 0.2785], ["Cl", "8h", 0.2126, 0.2126, 0]], "relaxed_in": "r²SCAN+rVV10", "starting_structure": "a calculated one from the Alexandria database"}, "values": {"electron_mass_mₑ": 6.1, "electron_masses_by_direction_mₑ": {"in the ab plane": 6.8, "along c": 5.1}, "electron_density_of_states_mass_mₑ": 8.5, "effective_density_of_conduction_states_at_300_K_per_cm3": 6.2e+20, "distance_to_the_next_conduction_band_of_its_spin_eV": 0.04, "hole_mass_mₑ": 2.2, "hole_masses_by_direction_mₑ": {"in the ab plane": 2.2, "along c": 2.2}, "hole_density_of_states_mass_mₑ": 2.0, "effective_density_of_valence_states_at_300_K_per_cm3": 7.2e+19, "distance_to_the_next_valence_band_of_its_spin_eV": 0.34}, "ground_state": {"method": "r²SCAN+rVV10", "program": "dft", "energy_above_hull_meV_per_atom": 28, "magnetic_order": "antiferromagnetic", "kind_of_order_is_decided_in_this_method": false}, "notes_on_the_results": {"notes": ["The gap of these bands, 0.27 eV, is well under HSE06's, 1.28, so their edges may be other states than the real ones, or have other shapes.", "The magnetic cell is twice as large as the crystal's primitive cell. That folds the bands, so the next band can be the same one, brought from another wavevector.", "The remaining notes are on the crystal's structure and ground state.", "The magnetic order is undecided, since the lowest states are too close to rank with confidence. The spins lie 7.3 Å or more apart and hardly couple, so they would be paramagnetic at all but the lowest temperatures.", "A distortion to a lower symmetry strains the crystal by up to 0.3%, which is averaged out in the structure that is given.", "By the formula's charges, its Os has four 5d electrons, and in an octahedron spin–orbit coupling usually leaves such an ion with no moment (J = 0). So the real crystal may well have no moments on Os, and no order of them. In our tests K₂OsBr₆ and Ba₂YIrO₆ kept their moments even with the coupling, though both are really non-magnetic (Warzanowski et al., doi:10.1103/PhysRevB.108.125120, 2023; and Hammerath et al., arXiv:1707.06027, 2017)."], "on_the_method": {"known_error": "We have no test on magnets or on bands as narrow as its electrons', whose masses depend strongly on the functional, and whose real carriers often hop as small polarons."}}, "run_times": {"this_property": ["r²SCAN+rVV10 single point with band energies, 5 runs (18 atoms, 72 k-points, spin-polarised): from 56 s (bands at 33 k-points) to 2.2 min (bands at 320 k-points) on 16 vCPUs (Intel Xeon), summing to 9.0 min.", "BoltzTraP2, band interpolation and Boltzmann transport (18 atoms, 8 bands, 401 irreducible k-points): 5 s on 4 vCPUs (AMD EPYC).", "Together these used 2.4 vCPU-hours."]}}